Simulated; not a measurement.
{"formula": "Ti4O3N", "space_group": "Pm-3m", "property": "magnetic moments under pressure", "method": {"name": "r²SCAN, from cells of slightly less and more volume with the shape and atoms relaxed, at 0 K", "program": "dft", "known_error": "In our tests of r²SCAN on three strongly magnetic metals, the net moment's fall with pressure was within 12% of the measured one in two of them, but three times too small in YFe₂, and in 29 crystals whose d ln m/d ln V was 1 or more, another meta-GGA found no magnetic order in half, and typically differed by a factor of two in the rest."}, "notes": ["The remaining notes are on the crystal's structure and ground state.", "Without a U, r²SCAN can turn an insulating oxide or halide with moments into a metal.", "r²SCAN can give a metal moments that are too large, or that the real one lacks, and can choose the wrong order."], "values": {"log_moment_slope_with_log_volume": 5.4, "hydrostatic_bulk_modulus_GPa": 229}, "structure": {"cell": {"a": 4.262}, "sites": [["Ti", "1a", 0, 0, 0], ["Ti", "3c", 0, 0.5, 0.5], ["O", "3d", 0.5, 0, 0], ["N", "1b", 0.5, 0.5, 0.5]], "relaxed_in": "r²SCAN", "starting_structure": "an ordered model of a disordered alloy, made by putting other elements into a structure from the Materials Project or the Crystallography Open Database and relaxing it with the learned potential PET-OMat"}, "ground_state": {"method": "r²SCAN", "program": "dft", "energy_above_hull_meV_per_atom": 207, "magnetic_order": "ferrimagnetic"}, "notes_on_the_results": {"notes": ["With 2% less and more volume (steps of 0.02 in ln V), and the shape and atoms relaxed, in the same magnetic order, the pressure changes by +4.82 and −4.32 GPa, which is a bulk modulus of 229 GPa.", "The integral of the spin density's size, which is 0.28 μB per atom, changes by −9.88% when squeezed and by +11.71% when stretched, so d ln m/d ln V is 5.40. The net moment changes by −0.054 and +0.101 μB per formula unit."]}, "run_times": {"this_property": ["r²SCAN relaxation in a fixed cell, 3 runs (8 atoms, 1,024 k-points, spin-polarised, 1 step): 5 to 7 s each on 16 vCPUs (AMD EPYC), summing to 17 s."]}}